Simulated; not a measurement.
{"formula": "Cd4SeS3", "space_group": "Pmn2_1", "property": "infrared spectrum", "method": {"name": "r²SCAN+rVV10, from the harmonic vibrations at Γ and the Born charges, with the response to a field in r²SCAN", "program": "dft", "known_error": "In our tests of r²SCAN on 200 measured infrared and Raman lines of 41 crystals, half of the frequencies were within 1.6% and nine in ten within 7%, soft ones worst, but no intensity was compared with a measurement."}, "notes": ["By symmetry, the optical modes are 10A2, seen in Raman spectra alone; and 13A1 + 9B1 + 13B2, seen in both Raman and infrared spectra.", "Only a few kinds of bond are examined in naming a mode's motion, so it may also stretch others.", "The lines are at their harmonic, transverse frequencies. Stability away from Γ wasn't calculated. Intensities are areas, averaged over directions and for a mole of the formula as it's written. A relative one has the largest as 100, and is null where symmetry forbids the line. Brackets give the direction of the field that is absorbed. Only the main shares of the kinetic energy are given.", "The remaining notes are on the crystal's structure and ground state.", "The gap in r²SCAN+rVV10 is typically 20 to 30% too narrow, by our tests."], "caution": "Some of these results are doubtful; see the notes after them.", "values": {"infrared_active_lines": 35, "strongest_line_cm-1": 249, "its_intensity_km_per_mol": 472, "total_intensity_km_per_mol": 2004, "highest_polar_longitudinal_frequency_cm-1": 299, "lines": [{"frequency_cm-1": 35, "symmetry": "A2", "relative_intensity": null, "raman_active": true, "kinetic_energy": "Cd 72%, Se 21%"}, {"frequency_cm-1": 37, "symmetry": "A1 (∥ c)", "relative_intensity": 0, "raman_active": true, "kinetic_energy": "Cd 76%"}, {"frequency_cm-1": 38, "symmetry": "A2", "relative_intensity": null, "raman_active": true, "kinetic_energy": "Cd 82%, S 16%"}, {"frequency_cm-1": 47, "symmetry": "B1 (∥ a)", "relative_intensity": 0, "raman_active": true, "kinetic_energy": "Cd 81%"}, {"frequency_cm-1": 52, "symmetry": "B2 (∥ b)", "relative_intensity": 0, "raman_active": true, "kinetic_energy": "Cd 76%, Se 20%"}, {"frequency_cm-1": 55, "symmetry": "A2", "relative_intensity": null, "raman_active": true, "kinetic_energy": "Cd 86%"}, {"frequency_cm-1": 56, "symmetry": "A1 (∥ c)", "relative_intensity": 0, "raman_active": true, "kinetic_energy": "Cd 81%"}, {"frequency_cm-1": 57, "symmetry": "B1 (∥ a)", "relative_intensity": 0, "raman_active": true, "kinetic_energy": "Cd 86%"}, {"frequency_cm-1": 57, "symmetry": "B2 (∥ b)", "relative_intensity": 0, "raman_active": true, "kinetic_energy": "Cd 83%"}, {"frequency_cm-1": 65, "symmetry": "A1 (∥ c)", "relative_intensity": 0, "raman_active": true, "kinetic_energy": "Cd 84%"}, {"frequency_cm-1": 65, "symmetry": "A2", "relative_intensity": null, "raman_active": true, "kinetic_energy": "Cd 89%"}, {"frequency_cm-1": 65, "symmetry": "B2 (∥ b)", "relative_intensity": 0, "raman_active": true, "kinetic_energy": "Cd 86%"}, {"frequency_cm-1": 68, "symmetry": "A1 (∥ c)", "relative_intensity": 0, "raman_active": true, "kinetic_energy": "Cd 89%"}, {"frequency_cm-1": 69, "symmetry": "B1 (∥ a)", "relative_intensity": 0, "raman_active": true, "kinetic_energy": "Cd 89%"}, {"frequency_cm-1": 114, "symmetry": "B2 (∥ b)", "relative_intensity": 0, "raman_active": true, "kinetic_energy": "Cd 90%"}, {"frequency_cm-1": 116, "symmetry": "A2", "relative_intensity": null, "raman_active": true, "kinetic_energy": "Cd 88%"}, {"frequency_cm-1": 124, "symmetry": "B2 (∥ b)", "relative_intensity": 0, "raman_active": true, "kinetic_energy": "Cd 90%"}, {"frequency_cm-1": 130, "symmetry": "A1 (∥ c)", "relative_intensity": 0, "raman_active": true, "kinetic_energy": "Cd 100%"}, {"frequency_cm-1": 132, "symmetry": "B2 (∥ b)", "relative_intensity": 0, "raman_active": true, "kinetic_energy": "Cd 95%"}, {"frequency_cm-1": 135, "symmetry": "B1 (∥ a)", "relative_intensity": 0, "raman_active": true, "kinetic_energy": "Cd 100%"}, {"frequency_cm-1": 140, "symmetry": "A1 (∥ c)", "relative_intensity": 0, "raman_active": true, "kinetic_energy": "Cd 100%"}, {"frequency_cm-1": 176, "symmetry": "A1 (∥ c)", "relative_intensity": 44, "raman_active": true, "kinetic_energy": "Se 71%, Cd 27%", "motion": "stretches Cd–Se"}, {"frequency_cm-1": 179, "symmetry": "B2 (∥ b)", "relative_intensity": 2, "raman_active": true, "kinetic_energy": "Se 71%, Cd 29%", "motion": "stretches Cd–Se"}, {"frequency_cm-1": 180, "symmetry": "B1 (∥ a)", "relative_intensity": 37, "raman_active": true, "kinetic_energy": "Se 71%, Cd 28%", "motion": "stretches Cd–Se"}, {"frequency_cm-1": 181, "symmetry": "A1 (∥ c)", "relative_intensity": 2, "raman_active": true, "kinetic_energy": "Se 73%, Cd 26%", "motion": "stretches Cd–Se"}, {"frequency_cm-1": 182, "symmetry": "B2 (∥ b)", "relative_intensity": 38, "raman_active": true, "kinetic_energy": "Se 66%, Cd 32%", "motion": "stretches Cd–Se"}, {"frequency_cm-1": 184, "symmetry": "A2", "relative_intensity": null, "raman_active": true, "kinetic_energy": "Se 68%, Cd 31%", "motion": "stretches Cd–Se"}, {"frequency_cm-1": 245, "symmetry": "A1 (∥ c)", "relative_intensity": 100, "raman_active": true, "kinetic_energy": "S 82%", "motion": "stretches Cd–S"}, {"frequency_cm-1": 249, "symmetry": "B1 (∥ a)", "relative_intensity": 100, "raman_active": true, "kinetic_energy": "S 81%, Cd 16%", "motion": "stretches Cd–S"}, {"frequency_cm-1": 251, "symmetry": "B2 (∥ b)", "relative_intensity": 96, "raman_active": true, "kinetic_energy": "S 80%, Cd 17%", "motion": "stretches Cd–S"}, {"frequency_cm-1": 251, "symmetry": "A2", "relative_intensity": null, "raman_active": true, "kinetic_energy": "S 83%, Cd 17%", "motion": "stretches Cd–S"}, {"frequency_cm-1": 256, "symmetry": "A1 (∥ c)", "relative_intensity": 0, "raman_active": true, "kinetic_energy": "S 85%", "motion": "stretches Cd–S"}, {"frequency_cm-1": 259, "symmetry": "A2", "relative_intensity": null, "raman_active": true, "kinetic_energy": "S 87%", "motion": "stretches Cd–S"}, {"frequency_cm-1": 260, "symmetry": "B2 (∥ b)", "relative_intensity": 0, "raman_active": true, "kinetic_energy": "S 87%", "motion": "stretches Cd–S"}, {"frequency_cm-1": 266, "symmetry": "B1 (∥ a)", "relative_intensity": 0, "raman_active": true, "kinetic_energy": "S 90%", "motion": "stretches Cd–S"}, {"frequency_cm-1": 272, "symmetry": "A2", "relative_intensity": null, "raman_active": true, "kinetic_energy": "S 88%", "motion": "stretches Cd–S"}, {"frequency_cm-1": 274, "symmetry": "B1 (∥ a)", "relative_intensity": 0, "raman_active": true, "kinetic_energy": "S 92%", "motion": "stretches Cd–S"}, {"frequency_cm-1": 277, "symmetry": "A1 (∥ c)", "relative_intensity": 0, "raman_active": true, "kinetic_energy": "S 96%", "motion": "stretches Cd–S"}, {"frequency_cm-1": 284, "symmetry": "A2", "relative_intensity": null, "raman_active": true, "kinetic_energy": "S 88%", "motion": "stretches Cd–S"}, {"frequency_cm-1": 284, "symmetry": "B2 (∥ b)", "relative_intensity": 0, "raman_active": true, "kinetic_energy": "S 93%", "motion": "stretches Cd–S"}, {"frequency_cm-1": 284, "symmetry": "A1 (∥ c)", "relative_intensity": 2, "raman_active": true, "kinetic_energy": "S 93%", "motion": "stretches Cd–S"}, {"frequency_cm-1": 285, "symmetry": "B1 (∥ a)", "relative_intensity": 0, "raman_active": true, "kinetic_energy": "S 89%", "motion": "stretches Cd–S"}, {"frequency_cm-1": 289, "symmetry": "B2 (∥ b)", "relative_intensity": 0, "raman_active": true, "kinetic_energy": "S 95%", "motion": "stretches Cd–S"}, {"frequency_cm-1": 291, "symmetry": "A1 (∥ c)", "relative_intensity": 0, "raman_active": true, "kinetic_energy": "S 91%", "motion": "stretches Cd–S"}, {"frequency_cm-1": 295, "symmetry": "B2 (∥ b)", "relative_intensity": 0, "raman_active": true, "kinetic_energy": "S 92%", "motion": "stretches Cd–S"}]}, "structure": {"cell": {"a": 8.371, "b": 7.25, "c": 6.812}, "sites": [["Cd", "2a", 0, 0.163, 0], ["Cd", "2a", 0, 0.8217, 0.4838], ["Cd", "4b", 0.2439, 0.6624, 0.9828], ["Se", "2a", 0, 0.1649, 0.6116], ["S", "2a", 0, 0.8295, 0.1113], ["S", "4b", 0.2491, 0.3342, 0.1104]], "relaxed_in": "r²SCAN+rVV10", "starting_structure": "a calculated one from the Alexandria database"}, "ground_state": {"method": "r²SCAN+rVV10", "program": "dft", "energy_above_hull_meV_per_atom": 2, "magnetic_order": "none"}, "notes_on_the_results": {"notes": ["The second strongest line, at 245 cm⁻¹, is 100% as strong as the strongest, so a small error could make them change places.", "The Born charges, as means over directions and each element's atoms, are 2.17 for Cd, −2.01 for Se and −2.23 for S."]}, "run_times": {"this_property": ["r²SCAN+rVV10 finite-difference Γ-point phonons with their ground state (16 atoms, 72 k-points): 4.0 min on 16 vCPUs (AMD EPYC).", "r²SCAN DFPT permittivity and Born charges with their ground state (16 atoms, 72 k-points, further k-points of its own for the field's response): 4.4 min on 16 vCPUs (Intel Xeon).", "Together these used 2.2 vCPU-hours."]}}